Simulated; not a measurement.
{"film": "amorphous La₂Si₂O₇", "guest": "Hf", "charge": "+4", "method": "Plane-wave PAW DFT in our DFT code, at Γ, in fixed periodic cells with one added atom of the guest. Many starts were proposed by a learned potential, and r²SCAN found every structure here, with a cutoff of 330 eV, coarse grids and a held total spin. Energies are single points at those structures, with a free spin and the program's search for lower electronic states, in r²SCAN, r²SCAN+rVV10 and PBEsol at 570 eV, and in HSE06 and DD-PBE0 at 510 eV. (The cutoffs are smooth, and the program's warnings quote their upper ends, 10% higher.) Another method may prefer another site, spin or path than r²SCAN's. DD-PBE0 is PBE0 with 1/ε∞ of exact exchange, here 0.31. A full shell with a wide gap was tested for a magnetic state only in r²SCAN. There is no spin–orbit coupling, and no thermal or zero-point term. A cell's highest filled and lowest empty Kohn–Sham levels are given where they lie at the guest, shifted for its images, which can put them outside the gap.", "cells": "The film is modelled by 6 periodic cells, with no surface, which were chosen from 8 for a low energy, a wide gap and few dangling bonds. First the learned potential PET-MAD-S 1.6 quenched them from the melt at a median rate of about 70 K/ps, with springs to keep hot anions from pairing. r²SCAN, in an earlier build of our DFT code, then aged each by keeping whichever of over 100 local disturbances lowered it, and r²SCAN+rVV10 relaxed it to zero stress. This record uses 2 of them.", "check_against_measurements": "This film and charge haven't been checked. In the method's main check, which it missed, singly charged ions' barriers in SiO₂ and As₂Se₃ were about a quarter too low. Six looser comparisons were from 56% too low to 31% too high, and four disputed or doubtful measurements were missed by factors of 2 to 9.", "known_errors": "Cells' barriers scatter by a median 21% of their mean. A missed chain leaves a barrier too high, and a missed site too low. Searched twice as hard from another seed, 11 barriers under 2.8 eV moved by a mean of 7% (37% at worst). Higher ones are usually too high: 11 moved by a mean of 12% (39% at worst), mostly downwards. The RPA, at r²SCAN's structures, differed from 113 full shells' barriers by a mean of 4%, and VASP's r²SCAN from 14 barriers by 1%. In cells four times as large, 9 barriers at charge +1 moved by a mean of 1.4%, and 3 other saddles weren't found again. Real films have rarer and deeper traps, and other defects, than a few small cells do.", "film_alone": {"atoms_in_a_cell": {"La": 20, "O": 70, "Si": 20}, "density_g_per_cm3": 4.71, "r²SCAN_permittivity_at_Γ_as_a_median_of_three_cells": {"static": 13.55, "optical": 3.24}, "gap_at_Γ_eV": {"r²SCAN": 4.78, "r²SCAN+rVV10": 4.72, "PBEsol": 4.19, "HSE06": 6.01, "DD-PBE0": 7.32}}, "definitions": "A cell's barrier is the highest top on the lowest chain of hops found that takes the guest from its lowest site to a site at least 10 Å away, and counts from the lowest site. The search, in r²SCAN, pulled the guest from the low sites in many directions, ran elastic bands between some of them, converged the saddles that mattered, and relaxed to both sides of each. The other methods were run only at the first site and r²SCAN's one or two highest tops, so they can miss their own highest. It's that atom's own barrier, with no field and no other defect. The charge is the whole cell's, and the barrier has no correction for its images. The film's strain energy is that of its atoms as they stand, with the guest taken away, over the untouched film. Its lasting change compares the last site with the first, each emptied and relaxed. Two of the film's atoms count as bonded up to 0.33 Å over their covalent radii's sum, unless both are Si, Ge, B or P and they share two or more N, O or C neighbours. A bond is listed as broken or made only if their distance also changes by over 0.5 Å, and a metal's contacts with metals, Si or Ge aren't listed.", "this_charge's_mean_energy_over_the_stablest_at_mid-gap_eV": {"r²SCAN": 0.0, "HSE06": 0.0}, "mean_barrier_eV": {"r²SCAN": 6.06, "r²SCAN+rVV10": 6.06, "PBEsol": 5.48, "HSE06": 6.05, "DD-PBE0": 6.17}, "methods_spread_percent_of_r²SCAN's": 11, "methods_agree_on_the_cells'_order": true, "rates": {"about": "log₁₀ of the rate a second of such a move, from each method's mean barrier, with an assumed prefactor of 10¹³ a second, no field, and the film and the charge unchanged. An error of 0.2 eV is 1.5 powers of ten at 400 °C.", "100 °C": {"r²SCAN": -68.8, "r²SCAN+rVV10": -68.8, "PBEsol": -61.0, "HSE06": -68.7, "DD-PBE0": -70.3, "r²SCAN's_slowest_and_fastest_cells": [-72.5, -65.2]}, "400 °C": {"r²SCAN": -32.4, "r²SCAN+rVV10": -32.4, "PBEsol": -28.0, "HSE06": -32.3, "DD-PBE0": -33.2, "r²SCAN's_slowest_and_fastest_cells": [-34.4, -30.3]}}, "by_cell": {"cell 1": {"search": "10 paths that a learned potential proposed, 602 pulls (18 of them drawing together atoms of the film that had lost a bond) and 17 bands met 515 sites and 66 converged saddles, in 43,492 force calls, of which the last 7,864 gained little or nothing. It had gone on from a lower site that was found after it first ended.", "barrier_eV": {"r²SCAN": 6.33, "r²SCAN+rVV10": 6.32, "PBEsol": 5.76, "HSE06": 6.38, "DD-PBE0": 6.53}, "r²SCAN": {"lowest_site": {"film's_bonds_changed": {"broken": {"La–O": 37, "Si–O": 2}, "made": {"La–O": 39, "Si–O": 2}}, "neighbours_Å": "O 1.94, O 2.00, O 2.02, O 2.15, O 2.22, O 2.34", "guest's_Bader_charge_e": 2.67, "cell's_moment_μB": 0, "film's_strain_energy_eV": 9.39, "atoms_within_3.6_Å_of_the_guest_xyz": "O 0.43 -0.46 -1.84; O 0.40 -1.75 0.89; O -1.95 -0.42 0.34; O 1.99 0.69 0.43; O -0.49 2.16 -0.14; O 0.19 0.88 2.16; Si 1.73 1.30 1.94; O -1.76 1.41 -2.23; Si -1.86 2.51 -0.97; La -2.05 -2.42 1.59; La 1.88 2.83 -1.08; O -1.41 -3.18 -0.89; La -1.73 2.08 2.37"}, "highest_top": {"distance_from_the_lowest_site_Å": 10.1, "film's_bonds_changed_since_then": {"broken": {"La–O": 26, "Si–O": 2}, "made": {"La–O": 22, "Si–O": 2}}, "neighbours_Å": "O 1.98, O 2.00, O 2.08, O 2.15, O 2.25, O 2.49", "guest's_Bader_charge_e": 2.67, "cell's_moment_μB": 0, "lowest_empty_level": {"over_the_film's_valence_edge_eV": 2.53, "share_on_the_guest": 0.47}, "film's_strain_energy_eV": 9.98, "atoms_within_3.6_Å_of_the_guest_xyz": "O -0.65 1.30 -1.34; O 0.41 0.02 1.95; O -1.51 -1.30 -0.59; O 2.04 -0.64 0.28; O 0.60 -1.26 -1.77; O -0.76 2.19 0.93; Si 2.02 -0.33 1.92; Si -0.92 -1.77 -2.11; Si -1.29 2.64 -0.58; O -2.17 0.35 2.25; La 1.36 0.67 -2.93; Si -1.47 1.83 2.40"}, "hops": [{"top_eV": 3.42, "top_is": "the highest point of a pull or a band, as no saddle converged", "neighbours_at_the_top_Å": "O 1.89, O 1.92, O 2.23, O 2.30, O 2.35, O 2.48", "next_site_eV": 2.57, "neighbours_there_Å": "O 1.95, O 2.00, O 2.13, O 2.14, O 2.17, O 2.25", "guest_moves_Å": 1.1, "film's_largest_move_Å": 2.2, "lesser_sites_passed": 1}, {"top_eV": 3.78, "top_is": "the highest point of a pull or a band, as no saddle converged", "neighbours_at_the_top_Å": "O 2.02, O 2.05, O 2.10, O 2.11, O 2.15, O 2.26, O 3.01", "next_site_eV": 2.63, "neighbours_there_Å": "O 1.99, O 2.04, O 2.07, O 2.10, O 2.17, O 2.25, O 2.68", "guest_moves_Å": 1.6, "film's_largest_move_Å": 2.4, "lesser_sites_passed": 1}, {"top_eV": 6.09, "top_is": "the highest point of a pull or a band, as no saddle converged", "neighbours_at_the_top_Å": "O 1.98, O 1.99, O 2.00, O 2.15, O 2.18, O 2.27, O 2.94", "next_site_eV": 0.44, "neighbours_there_Å": "O 2.00, O 2.06, O 2.08, O 2.16, O 2.21, O 2.23, O 2.57", "guest_moves_Å": 3.0, "film's_largest_move_Å": 3.8, "lesser_sites_passed": 2}, {"top_eV": 4.39, "neighbours_at_the_top_Å": "O 1.92, O 2.06, O 2.06, O 2.14, O 2.32, O 2.68", "next_site_eV": 3.99, "neighbours_there_Å": "O 1.99, O 2.05, O 2.15, O 2.17, O 2.26, O 2.32, O 2.36", "guest_moves_Å": 3.4, "film's_largest_move_Å": 1.3, "lesser_sites_passed": 1}, {"top_eV": 4.81, "neighbours_at_the_top_Å": "O 2.05, O 2.09, O 2.14, O 2.14, O 2.15, O 2.18", "next_site_eV": 4.1, "neighbours_there_Å": "O 2.06, O 2.09, O 2.19, O 2.19, O 2.21, O 2.23, O 2.28", "guest_moves_Å": 0.9, "film's_largest_move_Å": 1.4}, {"top_eV": 6.33, "top_is": "the highest point of a pull or a band, as no saddle converged", "neighbours_at_the_top_Å": "O 1.98, O 2.00, O 2.08, O 2.15, O 2.25, O 2.49", "next_site_eV": 4.79, "neighbours_there_Å": "O 1.99, O 2.02, O 2.03, O 2.04, O 2.30, O 2.33", "guest_moves_Å": 3.1, "film's_largest_move_Å": 2.3}], "film's_bonds_changed_at_the_end": {"broken": {"La–O": 32, "Si–O": 2}, "made": {"La–O": 27, "Si–O": 2}}, "lasting_change_in_the_film_eV": -1.29}}, "cell 2": {"search": "8 paths that a learned potential proposed, 698 pulls (79 of them drawing together atoms of the film that had lost a bond) and 16 bands met 499 sites and 43 converged saddles, in 40,924 force calls, of which the last 14,435 gained little or nothing. It had gone on from a lower site that was found after it first ended.", "barrier_eV": {"r²SCAN+rVV10": 5.8, "PBEsol": 5.2, "HSE06": 5.72, "DD-PBE0": 5.82}, "r²SCAN": {"lowest_site": {"film's_bonds_changed": {"broken": {"La–O": 31, "Si–O": 3}, "made": {"La–O": 29, "Si–O": 3}}, "neighbours_Å": "O 1.87, O 1.93, O 2.10, O 2.19, O 2.30, O 2.92", "guest's_Bader_charge_e": 2.56, "cell's_moment_μB": 0, "highest_filled_level": {"over_the_film's_valence_edge_eV": -0.66, "share_on_the_guest": 0.03}, "film's_strain_energy_eV": 10.43, "atoms_within_3.6_Å_of_the_guest_xyz": "O -1.34 0.85 1.00; O 0.80 1.65 -0.61; O 0.94 -0.52 1.81; O -0.24 -0.39 -2.14; O 0.94 -2.10 -0.12; Si 0.88 -2.16 1.51; O -2.58 -0.68 -1.20; Si -1.56 -1.33 -2.28; O -0.64 -2.71 1.80; La -1.05 3.12 0.65; O 1.19 2.84 1.84"}, "highest_top": {"distance_from_the_lowest_site_Å": 7.7, "film's_bonds_changed_since_then": {"broken": {"La–O": 38, "Si–O": 1}, "made": {"La–O": 30, "Si–O": 1}}, "neighbours_Å": "O 1.95, O 1.95, O 1.99, O 2.06, O 2.32", "guest's_Bader_charge_e": 2.66, "cell's_moment_μB": 0, "film's_strain_energy_eV": 13.73, "atoms_within_3.6_Å_of_the_guest_xyz": "O -1.86 -0.25 -0.52; O 0.30 -1.65 1.00; O 1.11 0.17 -1.64; O -0.43 1.86 0.77; O 1.88 1.05 0.88; Si 0.81 1.80 1.88; O 0.32 0.85 3.08; Si 0.83 -0.33 -3.21; Si -0.65 -2.47 2.14; Si -3.02 -1.38 -0.78; O -2.06 -1.74 2.25; O 0.13 -1.78 -3.10; La -1.39 3.15 -1.01"}, "hops": [{"top_eV": 5.14, "top_is": "the highest point of a pull or a band, as no saddle converged", "neighbours_at_the_top_Å": "O 1.97, O 1.98, O 2.15, O 2.16, O 2.29, O 2.38", "next_site_eV": 1.12, "neighbours_there_Å": "O 2.06, O 2.09, O 2.10, O 2.13, O 2.14, O 2.30", "guest_moves_Å": 4.3, "film's_largest_move_Å": 3.6, "lesser_sites_passed": 6}, {"top_eV": 3.81, "top_is": "the highest point of a pull or a band, as no saddle converged", "neighbours_at_the_top_Å": "O 2.08, O 2.08, O 2.09, O 2.15, O 2.15, O 2.39, O 2.41", "next_site_eV": 2.14, "neighbours_there_Å": "O 2.00, O 2.04, O 2.08, O 2.09, O 2.21, O 2.33", "guest_moves_Å": 2.4, "film's_largest_move_Å": 2.3, "lesser_sites_passed": 1}, {"top_is": "the highest point of a pull or a band, as no saddle converged", "neighbours_at_the_top_Å": "O 1.95, O 1.95, O 1.99, O 2.06, O 2.32", "next_site_eV": 3.2, "neighbours_there_Å": "O 2.02, O 2.03, O 2.07, O 2.07, O 2.15, O 2.23", "guest_moves_Å": 3.1, "film's_largest_move_Å": 2.7, "lesser_sites_passed": 1}, {"top_eV": 5.19, "top_is": "the highest point of a pull or a band, as no saddle converged", "neighbours_at_the_top_Å": "O 1.91, O 2.00, O 2.05, O 2.05, O 2.25", "next_site_eV": 1.47, "neighbours_there_Å": "O 1.97, O 2.00, O 2.12, O 2.17, O 2.25, O 2.34", "guest_moves_Å": 2.0, "film's_largest_move_Å": 3.9, "lesser_sites_passed": 2}, {"top_eV": 3.6, "top_is": "the highest point of a pull or a band, as no saddle converged", "neighbours_at_the_top_Å": "O 1.97, O 2.03, O 2.05, O 2.10, O 2.11, O 2.33", "next_site_eV": 1.54, "neighbours_there_Å": "O 1.99, O 2.08, O 2.15, O 2.18, O 2.23, O 2.25", "guest_moves_Å": 0.3, "film's_largest_move_Å": 2.9}, {"top_eV": 3.61, "top_is": "the highest point of a pull or a band, as no saddle converged", "neighbours_at_the_top_Å": "O 1.96, O 2.04, O 2.06, O 2.13, O 2.23, O 2.46", "next_site_eV": 3.53, "neighbours_there_Å": "O 1.96, O 2.06, O 2.07, O 2.13, O 2.27, O 2.34", "guest_moves_Å": 2.2, "film's_largest_move_Å": 1.5}], "film's_bonds_changed_at_the_end": {"broken": {"La–O": 47, "Si–O": 1}, "made": {"La–O": 45, "Si–O": 1}}, "lasting_change_in_the_film_eV": 0.85}}}, "doubts": ["Some of these results are doubtful; see the notes after them."], "notes_on_the_results": {"doubts": ["The highest top in cell 1 is the highest point of a pull or a band, as no saddle converged, so it's rough.", "The highest top in cell 2 is the highest point of a pull or a band, as no saddle converged, so it's rough."]}, "run_times": ["further relaxations at one charge, in r²SCAN at the searches' cutoff, in our DFT code, 2 runs (111 atoms): 89 to 94 s each on one H100.", "a stretch of the search for hops, in r²SCAN at the searches' cutoff, in our DFT code, 11 runs (111 atoms): 362 to 2,267 s each on one H100.", "searches for saddles and their ends with a learned potential, and not DFT, 8 runs (111 atoms): 394 to 912 s each on one shared H100.", "saddles from proposed paths, in r²SCAN at the searches' cutoff, in our DFT code, 4 runs (111 atoms): 51 to 217 s each on one H100.", "relaxations of the film with the guest taken out, in r²SCAN at the searches' cutoff, in our DFT code, 4 runs (110 atoms): 440 to 851 s each on 4 vCPUs (AMD EPYC 9755).", "single points in r²SCAN, with the search for lower states, in our DFT code, 10 runs (110 to 111 atoms): 88 to 981 s each on 8 vCPUs (AMD EPYC 9755).", "single points in r²SCAN, then r²SCAN+rVV10, then PBEsol, with the search for lower states, in our DFT code, 4 runs (111 atoms): 187 to 246 s each on 8 vCPUs (AMD EPYC 9755).", "single points in HSE06, then DD-PBE0, with the search for lower states, in our DFT code, 4 runs (111 atoms): 17 to 20 s each on one H100.", "bands that could complete a lower chain, in r²SCAN at the searches' cutoff, in our DFT code, 2 runs (111 atoms): 20 to 61 s each on one H100."]}